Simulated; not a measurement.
{"formula": "CdSbS2Br", "space_group": "C2/m", "property": "Seebeck coefficient against doping and temperature", "of": {"carriers": "holes"}, "method": {"name": "Boltzmann equation at a constant relaxation time, on HSE06's bands with spin–orbit coupling, as our own script fitted them to its levels and r²SCAN's", "program": "The DFT code and BoltzTraP2 26.3.1", "known_error": "In our only tests with gaps over 1 eV in r²SCAN, on three oxides and TiCoSb, whose gaps reach 2.2 eV, it fell short of all 14 measured coefficients, typically by a third. Our checks add no k-points between the lines that a note describes, so a value can occasionally be off by several times what they show, above all where many bands cross near an edge, as in a supercell."}, "notes": ["Each mass is that of one parabolic band with as many holes and the same conductivity or Seebeck coefficient.", "The values without an axis are for grains of all orientations side by side. In so low a symmetry the axes are the conductivity's principal ones, which are found anew at each doping and temperature.", "While one sign of carrier conducts, the coefficient depends on how the relaxation time changes with energy, and not on its length. The second set of values has scattering in proportion to the density of states, which in doped crystals missed measurements by more, nearly always falling short, and sometimes had the wrong sign.", "Doping only moves the Fermi level in the static crystal's bands, which is crude at 10²¹ per cm³. Phonon drag and polarons are left out, and whether the crystal can be so doped or so heated isn't calculated.", "The remaining notes are on the crystal's structure and ground state.", "The gap in r²SCAN is typically 20 to 30% too narrow, by our tests."], "caution": "Some of these results are doubtful; see the notes after them.", "values": {"net_doping_per_cm3": [1e+18, 1e+19, 1e+20, 1e+21], "seebeck_coefficient_microvolt_per_K": {"300 K": [618, 420, 233, 73], "600 K": [707, 509, 312, 127], "900 K": [756, 558, 361, 173]}, "seebeck_coefficient_with_scattering_by_density_of_states_microvolt_per_K": {"300 K": [547, 350, 161, 46], "600 K": [648, 450, 257, 96], "900 K": [709, 511, 315, 139]}, "seebeck_coefficient_by_axis_microvolt_per_K": {"best conducting": {"300 K": [620, 423, 235, 78], "600 K": [712, 513, 317, 132], "900 K": [761, 562, 365, 176]}, "second": {"300 K": [608, 411, 223, 64], "600 K": [695, 496, 300, 116], "900 K": [746, 548, 350, 165]}, "third": {"300 K": [639, 442, 257, 70], "600 K": [713, 514, 316, 119], "900 K": [757, 559, 361, 171]}}, "conductivity_over_relaxation_time_1e18_per_ohm_m_s": {"300 K": [0.02, 0.2, 2.0, 16], "600 K": [0.016, 0.16, 1.6, 14], "900 K": [0.014, 0.14, 1.4, 12]}, "conductivity_over_relaxation_time_by_axis_1e18_per_ohm_m_s": {"best conducting": {"300 K": [0.037, 0.37, 3.7, 32], "600 K": [0.031, 0.31, 3.1, 27], "900 K": [0.027, 0.27, 2.7, 25]}, "second": {"300 K": [0.019, 0.19, 1.8, 14], "600 K": [0.014, 0.14, 1.4, 11], "900 K": [0.011, 0.11, 1.1, 9.6]}, "third": {"300 K": [0.0042, 0.042, 0.42, 4.3], "600 K": [0.0038, 0.038, 0.38, 3.3], "900 K": [0.0033, 0.033, 0.32, 2.9]}}, "fermi_level_below_the_valence_band_top_eV": {"300 K": [-0.12, -0.06, 0.01, 0.11], "600 K": [-0.3, -0.18, -0.06, 0.09], "900 K": [-0.51, -0.33, -0.15, 0.06]}, "conductivity_mass_in_electron_masses": {"300 K": [1.4, 1.4, 1.4, 1.7], "600 K": [1.7, 1.7, 1.7, 2.1], "900 K": [2.0, 2.0, 2.0, 2.3]}, "seebeck_mass_in_electron_masses": {"300 K": [2.6, 2.6, 2.7, 2.5], "600 K": [2.6, 2.6, 2.6, 2.4], "900 K": [2.6, 2.6, 2.5, 2.5]}, "highest_power_factor_over_relaxation_time_1e10_W_per_m_K2_s": {"300 K": 14, "600 K": 24, "900 K": 37}, "doping_at_that_power_factor_per_cm3": {"300 K": 4e+20, "600 K": 5e+20, "900 K": 1e+21}, "seebeck_coefficient_at_that_power_factor_microvolt_per_K": {"300 K": 140, "600 K": 174, "900 K": 173}, "gap_of_these_bands_eV": 2.25}, "structure": {"cell": {"a": 13.068, "b": 3.941, "c": 9.822, "beta": 91.62}, "sites": [["Cd", "2a", 0, 0, 0], ["Cd", "2c", 0, 0, 0.5], ["Sb", "4i", 0.2886, 0, 0.1847], ["S", "4i", 0.0839, 0, 0.7609], ["S", "4i", 0.3548, 0, 0.9505], ["Br", "4i", 0.3662, 0, 0.5741]], "relaxed_in": "r²SCAN", "starting_structure": "a measured one from the Crystallography Open Database"}, "ground_state": {"method": "r²SCAN", "program": "dft", "energy_above_hull_meV_per_atom": 0, "magnetic_order": "none"}, "notes_on_the_results": {"notes": ["The bands are r²SCAN's, corrected by a fit to HSE06's own levels at 39 k-points. Near the edges the fit misses a point that is left out of it by about 4 meV, on average.", "The bands have a gap of 2.25 eV, against a gap of 1.82 eV in r²SCAN with spin–orbit coupling.", "Within 0.3 eV of their top, the valence bands have maxima at the zone-boundary point k = (1, 0, −0.5) (one valley), at a point near k = (0, 0.23, 0) (2 valleys, 0.24 eV lower) and at a point near k = (0.66, 0.11, −0.31) (4 valleys, 0.24 eV lower). Here k is in the reciprocal axes of the conventional cell. Valleys with a barrier of under 15 meV between them count as one. Where two bands cross, the interpolation can make the crossing look like a valley.", "The sums count the calculated bands' states within 1.2 eV of the band edges, with BoltzTraP2's limit on the Fermi function's argument (fd._FD_XMAX) set to 60. For the second set, our script finds the mean squared velocity at each energy in bins of 0.005 meV, on up to eight randomly shifted k-meshes.", "BoltzTraP2 interpolated the bands from 1,732 k-points that symmetry leaves distinct, and misses further points near the edges by about 1 meV. The crystal's lattice planes lie up to 9.8 Å apart, so each k-point near a band edge was put on a line of 16 across the zone, at right angles to those planes. As a check, the sums were repeated with lines of half as many, and with a Fourier series that is smoother from one line to the next, each time with other random shifts. That changes the given tables of Seebeck coefficients and conductivities by 1% or less, with a coefficient's size taken as at least 86 μV/K and at most 500.", "The highest power factor is sought among the dopings of 10¹⁷ to 10²¹ per cm³ that give the coefficient the carriers' own sign, and leave the Fermi level within 0.5 eV of the gap. At 900 K it is still rising at one of those limits."]}, "run_times": {"this_property": ["r²SCAN+SOC single point with band energies, 8 runs (10 atoms, 40 k-points): from 6 s (bands at 4 k-points) to 39 s (bands at 132 k-points) on 16 vCPUs (AMD EPYC), summing to 3.0 min.", "Gaussian-process model of a hybrid's correction to the bands, 3 runs: 2 to 3 s each on 4 vCPUs (AMD EPYC), summing to 8 s.", "HSE06+SOC single point with band energies, 2 runs (10 atoms, 25 k-points, light settings): 91 s (bands at 12 k-points) and 1.7 min (bands at 18 k-points) on 16 vCPUs (AMD EPYC).", "r²SCAN+SOC single point with band energies, 10 runs (10 atoms, 40 k-points): from 24 s (bands at 127 k-points) to 1.8 min (bands at 128 k-points) on 16 vCPUs (Intel Xeon), summing to 11 min.", "BoltzTraP2, band interpolation and Boltzmann transport, 3 runs (10 atoms, 9 bands): from 16 s (874 irreducible k-points) to 27 s (1,732 irreducible k-points) on 4 vCPUs (AMD EPYC), summing to 70 s.", "BoltzTraP2, band interpolation and search for valleys (10 atoms, 9 bands, 459 irreducible k-points): 4 s on 4 vCPUs (AMD EPYC).", "Together these used 4.7 vCPU-hours."]}}